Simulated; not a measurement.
{"formula": "C3H9F6N3O2V2", "space_group": "P222_1", "property": "magnetic ordering temperature, exchange couplings and magnons", "method": {"name": "r²SCAN+U+rVV10 (U = 1 eV on V) fit to collinear orders' energies, with a classical Monte Carlo", "program": "The DFT code and UppASD 6.0.2", "known_error": "On oxides and fluorides with a U it was mostly too low, and came within a quarter of the measured ordering temperature for 7 of 9 in our first test but only 1 of 11 in a second, where it gave 0.1 to 2 times the measured one, and it was far too high for a ferromagnetic iodide."}, "notes": ["The couplings are from the energies of collinear orders, with the relaxed crystal held. 14 runs were made, in cells of up to 100 atoms. The k-meshes have 10 to 18 points.", "The magnons are from linear spin-wave theory without anisotropy.", "The Curie–Weiss temperature is much rougher than an ordering temperature, and can have the wrong sign where couplings compete.", "A coupling's neighbours are the number of such pairs that an atom of its first site has, on average.", "With the same couplings, quantum spins S would have mean-field and Curie–Weiss temperatures (S + 1)/S times as large as these classical ones.", "With a U the couplings and magnons may still be too strong. Classical spins order too low, which can hide that in the temperature.", "The remaining notes are on the crystal's structure and ground state.", "r²SCAN+U+rVV10 can choose the wrong magnetic order, or give one to a crystal that really has none.", "A U can give moments to a compound with one d electron that really has none, as it does the metal SrVO₃, and VO₂, whose ions really pair."], "caution": "Some of these results are doubtful; see the notes after them.", "structure": {"cell": {"a": 3.84, "b": 6.513, "c": 19.643}, "sites": [["V", "4e", 0.4289, 0.4347, 0.0821], ["C", "2c", 0, 0.1993, 0.25], ["C", "4e", 0.1011, 0.1239, 0.7216], ["O", "4e", 0.4337, 0.4825, 0.8417], ["N", "2a", 0.939, 0, 0], ["N", "4e", 0.1598, 0.0782, 0.2948], ["H", "2c", 0, 0.3645, 0.25], ["H", "4e", 0.096, 0.0424, 0.04], ["H", "4e", 0.2133, 0.2481, 0.6927], ["H", "4e", 0.2162, 0.1218, 0.5132], ["H", "4e", 0.3097, 0.1242, 0.3353], ["F", "4e", 0.0701, 0.4121, 0.4331], ["F", "4e", 0.4286, 0.144, 0.096], ["F", "4e", 0.435, 0.3219, 0.9744]], "relaxed_in": "r²SCAN+U+rVV10 (U = 1 eV on V)", "starting_structure": "a measured one from the Crystallography Open Database"}, "values": {"neel_temperature_K": null, "mean_field_temperature_K": 36, "curie_weiss_temperature_K": -35, "model_keeps_the_order": true, "magnon_bandwidth_meV": 19, "fastest_magnon_speed_km_per_s": 11, "slowest_magnon_speed_km_per_s": 0.29, "mean_spins_with_what_they_induce_μB": {"V": 1.0}, "chief_couplings": [{"pair": "V–V", "distance_Å": 3.34, "neighbours": 1, "spins": "parallel", "J_meV": 0.19}, {"pair": "V–V", "distance_Å": 3.84, "neighbours": 2, "spins": "opposed", "J_meV": -4.57}, {"pair": "V–V", "distance_Å": 5.09, "neighbours": 2, "spins": "opposed", "J_meV": 0.01}, {"pair": "V–V", "distance_Å": 6.51, "neighbours": 3, "spins": "opposed", "J_meV": 0.0}, {"pair": "V–V", "distance_Å": 6.62, "neighbours": 1, "spins": "opposed", "J_meV": 0.0}]}, "ground_state": {"method": "r²SCAN+U+rVV10", "program": "dft", "energy_above_hull_meV_per_atom": 105, "magnetic_order": "antiferromagnetic"}, "notes_on_the_results": {"notes": ["They are fitted to E = −Σ J e·e over pairs of unit vectors, so a positive J favours parallel spins. There are 7 couplings, out to 7.4 Å, which take in those of longer bonds. Of the couplings, 1 is too small to tell from none, and taken as none. The fit misses the energies by 0.00 meV per spin, where those energies span 9.3 meV per spin.", "All of one atom's couplings add up to: V +9.31 meV. In such a sum each counts as positive where it favours this order. In the model, parallel spins lie 9.1 meV per spin above this order, with the structure held.", "In the model this order is stable against every small turn, so no spiral, canting or other order lies lower.", "In a classical Monte Carlo (UppASD) it orders at 2.7 K, against 36 K in mean field. Its couplings of over a twentieth of the strongest join the spins only into chains. The Monte Carlo's figure then rests on what little holds the order together, and on the shape of the sample that was simulated, so it isn't given as a value. Whether and where the real crystal orders would also depend on quantum fluctuations and on the anisotropy, which is left out."]}, "run_times": {"this_property": ["r²SCAN+U+rVV10 single point, 14 runs (spin-polarised): from 17 s (50 atoms, 18 k-points) to 56 s (100 atoms, 10 k-points) on 16 vCPUs (AMD EPYC), summing to 7.5 min.", "UppASD, classical Heisenberg Monte Carlo temperature scan with the model's ground state and spin waves (8 spins and 36 couplings per cell, supercells of some thousands of spins): 60 s on 16 vCPUs (AMD EPYC).", "Together these used 2.3 vCPU-hours."]}}